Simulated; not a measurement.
{"formula": "Sr4BiO(PO4)3", "space_group": "P2_1/m", "property": "infrared spectrum", "method": {"name": "r²SCAN, from the harmonic vibrations at Γ and the Born charges", "program": "dft", "known_error": "In our tests of r²SCAN on 200 measured infrared and Raman lines of 41 crystals, half of the frequencies were within 1.6% and nine in ten within 7%, soft ones worst, but no intensity was compared with a measurement."}, "notes": ["By symmetry, the optical modes are 38Ag + 25Bg, seen in Raman spectra alone; and 24Au + 36Bu, seen in infrared spectra alone.", "Only a few kinds of bond are examined in naming a mode's motion, so it may also stretch others.", "The lines are at their harmonic, transverse frequencies, and a negative one is imaginary. Stability away from Γ wasn't calculated. Intensities are areas, averaged over directions and for a mole of the formula as it's written. A relative one has the largest as 100, and is null where symmetry forbids the line. Brackets give the direction of the field that is absorbed. Only the main shares of the kinetic energy are given.", "The values leave out spin–orbit coupling.", "The remaining notes are on the crystal's structure and ground state.", "With spin–orbit coupling a gap in r²SCAN is usually too narrow, so it needn't be nearer the real one than the gap without."], "caution": "Some of these results are doubtful; see the notes after them.", "values": {"infrared_active_lines": 60, "strongest_line_cm-1": 954, "its_intensity_km_per_mol": 1975, "total_intensity_km_per_mol": 13680, "highest_polar_longitudinal_frequency_cm-1": 1130, "lines": [{"frequency_cm-1": -20, "symmetry": "Bg", "relative_intensity": null, "raman_active": true, "kinetic_energy": "O 50%, Sr 39%"}, {"frequency_cm-1": 47, "symmetry": "Au (∥ b)", "relative_intensity": 0, "raman_active": false, "kinetic_energy": "Bi 40%, O 34%, Sr 23%"}, {"frequency_cm-1": 58, "symmetry": "Ag", "relative_intensity": null, "raman_active": true, "kinetic_energy": "Bi 56%, Sr 24%, O 18%"}, {"frequency_cm-1": 63, "symmetry": "Bg", "relative_intensity": null, "raman_active": true, "kinetic_energy": "Bi 77%"}, {"frequency_cm-1": 67, "symmetry": "Ag", "relative_intensity": null, "raman_active": true, "kinetic_energy": "Sr 43%, Bi 38%, O 18%"}, {"frequency_cm-1": 67, "symmetry": "Bg", "relative_intensity": null, "raman_active": true, "kinetic_energy": "Sr 48%, O 39%"}, {"frequency_cm-1": 72, "symmetry": "Bu (⊥ b)", "relative_intensity": 0, "raman_active": false, "kinetic_energy": "Bi 36%, Sr 34%, O 26%"}, {"frequency_cm-1": 73, "symmetry": "Au (∥ b)", "relative_intensity": 1, "raman_active": false, "kinetic_energy": "O 54%, Sr 38%"}, {"frequency_cm-1": 81, "symmetry": "Ag", "relative_intensity": null, "raman_active": true, "kinetic_energy": "Bi 42%, Sr 40%, O 15%"}, {"frequency_cm-1": 84, "symmetry": "Bu (⊥ b)", "relative_intensity": 3, "raman_active": false, "kinetic_energy": "Sr 53%, O 33%"}, {"frequency_cm-1": 85, "symmetry": "Bg", "relative_intensity": null, "raman_active": true, "kinetic_energy": "Sr 59%, O 32%"}, {"frequency_cm-1": 89, "symmetry": "Bg", "relative_intensity": null, "raman_active": true, "kinetic_energy": "Sr 83%"}, {"frequency_cm-1": 96, "symmetry": "Ag", "relative_intensity": null, "raman_active": true, "kinetic_energy": "Sr 63%, O 22%"}, {"frequency_cm-1": 96, "symmetry": "Au (∥ b)", "relative_intensity": 5, "raman_active": false, "kinetic_energy": "Sr 64%, O 32%"}, {"frequency_cm-1": 104, "symmetry": "Bu (⊥ b)", "relative_intensity": 2, "raman_active": false, "kinetic_energy": "Bi 52%, Sr 29%"}, {"frequency_cm-1": 105, "symmetry": "Au (∥ b)", "relative_intensity": 5, "raman_active": false, "kinetic_energy": "Sr 84%"}, {"frequency_cm-1": 109, "symmetry": "Ag", "relative_intensity": null, "raman_active": true, "kinetic_energy": "Sr 72%, O 16%"}, {"frequency_cm-1": 111, "symmetry": "Bg", "relative_intensity": null, "raman_active": true, "kinetic_energy": "Sr 58%, O 34%"}, {"frequency_cm-1": 112, "symmetry": "Au (∥ b)", "relative_intensity": 0, "raman_active": false, "kinetic_energy": "Sr 79%"}, {"frequency_cm-1": 120, "symmetry": "Au (∥ b)", "relative_intensity": 0, "raman_active": false, "kinetic_energy": "O 56%, Sr 20%, Bi 16%"}, {"frequency_cm-1": 124, "symmetry": "Ag", "relative_intensity": null, "raman_active": true, "kinetic_energy": "O 51%, Sr 19%, P 16%", "motion": "shifts PO₄ groups"}, {"frequency_cm-1": 124, "symmetry": "Bg", "relative_intensity": null, "raman_active": true, "kinetic_energy": "Sr 64%, O 30%"}, {"frequency_cm-1": 128, "symmetry": "Au (∥ b)", "relative_intensity": 6, "raman_active": false, "kinetic_energy": "Sr 45%, O 42%"}, {"frequency_cm-1": 136, "symmetry": "Bu (⊥ b)", "relative_intensity": 18, "raman_active": false, "kinetic_energy": "O 48%, Sr 27%, P 17%", "motion": "shifts PO₄ groups"}, {"frequency_cm-1": 144, "symmetry": "Bu (⊥ b)", "relative_intensity": 5, "raman_active": false, "kinetic_energy": "Sr 44%, O 37%"}, {"frequency_cm-1": 148, "symmetry": "Ag", "relative_intensity": null, "raman_active": true, "kinetic_energy": "Sr 47%, O 38%"}, {"frequency_cm-1": 148, "symmetry": "Bg", "relative_intensity": null, "raman_active": true, "kinetic_energy": "O 67%, Sr 29%"}, {"frequency_cm-1": 149, "symmetry": "Bu (⊥ b)", "relative_intensity": 4, "raman_active": false, "kinetic_energy": "Sr 77%"}, {"frequency_cm-1": 150, "symmetry": "Bu (⊥ b)", "relative_intensity": 7, "raman_active": false, "kinetic_energy": "Sr 74%"}, {"frequency_cm-1": 151, "symmetry": "Ag", "relative_intensity": null, "raman_active": true, "kinetic_energy": "O 50%, Sr 31%, P 18%", "motion": "shifts PO₄ groups"}, {"frequency_cm-1": 158, "symmetry": "Ag", "relative_intensity": null, "raman_active": true, "kinetic_energy": "Sr 48%, O 34%"}, {"frequency_cm-1": 160, "symmetry": "Bu (⊥ b)", "relative_intensity": 4, "raman_active": false, "kinetic_energy": "Sr 67%, O 19%"}, {"frequency_cm-1": 163, "symmetry": "Ag", "relative_intensity": null, "raman_active": true, "kinetic_energy": "Sr 52%, O 32%"}, {"frequency_cm-1": 169, "symmetry": "Bu (⊥ b)", "relative_intensity": 24, "raman_active": false, "kinetic_energy": "O 46%, Sr 35%, P 16%", "motion": "shifts PO₄ groups"}, {"frequency_cm-1": 169, "symmetry": "Bg", "relative_intensity": null, "raman_active": true, "kinetic_energy": "O 81%, Sr 16%", "motion": "turns PO₄ groups"}, {"frequency_cm-1": 171, "symmetry": "Ag", "relative_intensity": null, "raman_active": true, "kinetic_energy": "Sr 54%, O 31%"}, {"frequency_cm-1": 178, "symmetry": "Au (∥ b)", "relative_intensity": 2, "raman_active": false, "kinetic_energy": "O 52%, Sr 29%, P 18%"}, {"frequency_cm-1": 180, "symmetry": "Ag", "relative_intensity": null, "raman_active": true, "kinetic_energy": "O 60%, Sr 24%"}, {"frequency_cm-1": 181, "symmetry": "Au (∥ b)", "relative_intensity": 0, "raman_active": false, "kinetic_energy": "O 73%, P 15%"}, {"frequency_cm-1": 182, "symmetry": "Bu (⊥ b)", "relative_intensity": 2, "raman_active": false, "kinetic_energy": "O 71%, Sr 18%"}, {"frequency_cm-1": 183, "symmetry": "Bg", "relative_intensity": null, "raman_active": true, "kinetic_energy": "O 58%, Sr 27%, P 15%"}, {"frequency_cm-1": 185, "symmetry": "Ag", "relative_intensity": null, "raman_active": true, "kinetic_energy": "Sr 68%, O 25%"}, {"frequency_cm-1": 189, "symmetry": "Au (∥ b)", "relative_intensity": 0, "raman_active": false, "kinetic_energy": "O 86%", "motion": "turns PO₄ groups"}, {"frequency_cm-1": 192, "symmetry": "Bg", "relative_intensity": null, "raman_active": true, "kinetic_energy": "O 59%, Sr 23%, P 18%"}, {"frequency_cm-1": 197, "symmetry": "Bu (⊥ b)", "relative_intensity": 4, "raman_active": false, "kinetic_energy": "O 59%, Sr 32%"}, {"frequency_cm-1": 198, "symmetry": "Au (∥ b)", "relative_intensity": 18, "raman_active": false, "kinetic_energy": "O 66%, Sr 26%"}, {"frequency_cm-1": 199, "symmetry": "Ag", "relative_intensity": null, "raman_active": true, "kinetic_energy": "O 78%, Sr 17%", "motion": "turns PO₄ groups"}, {"frequency_cm-1": 201, "symmetry": "Bg", "relative_intensity": null, "raman_active": true, "kinetic_energy": "O 67%, P 20%"}, {"frequency_cm-1": 202, "symmetry": "Bu (⊥ b)", "relative_intensity": 0, "raman_active": false, "kinetic_energy": "O 65%, P 20%", "motion": "shifts PO₄ groups"}, {"frequency_cm-1": 204, "symmetry": "Ag", "relative_intensity": null, "raman_active": true, "kinetic_energy": "O 65%, Sr 23%"}, {"frequency_cm-1": 206, "symmetry": "Au (∥ b)", "relative_intensity": 11, "raman_active": false, "kinetic_energy": "O 74%, Sr 16%"}, {"frequency_cm-1": 214, "symmetry": "Bg", "relative_intensity": null, "raman_active": true, "kinetic_energy": "O 84%", "motion": "turns PO₄ groups"}, {"frequency_cm-1": 215, "symmetry": "Bu (⊥ b)", "relative_intensity": 5, "raman_active": false, "kinetic_energy": "O 58%, Sr 33%"}, {"frequency_cm-1": 222, "symmetry": "Bu (⊥ b)", "relative_intensity": 5, "raman_active": false, "kinetic_energy": "O 45%, Sr 39%"}, {"frequency_cm-1": 223, "symmetry": "Ag", "relative_intensity": null, "raman_active": true, "kinetic_energy": "O 56%, Sr 21%, P 21%", "motion": "shifts PO₄ groups"}, {"frequency_cm-1": 223, "symmetry": "Au (∥ b)", "relative_intensity": 1, "raman_active": false, "kinetic_energy": "O 90%", "motion": "turns PO₄ groups"}, {"frequency_cm-1": 229, "symmetry": "Au (∥ b)", "relative_intensity": 2, "raman_active": false, "kinetic_energy": "O 96%", "motion": "turns PO₄ groups"}, {"frequency_cm-1": 230, "symmetry": "Ag", "relative_intensity": null, "raman_active": true, "kinetic_energy": "O 57%, Sr 21%, P 18%"}, {"frequency_cm-1": 230, "symmetry": "Bu (⊥ b)", "relative_intensity": 4, "raman_active": false, "kinetic_energy": "O 62%, P 19%, Sr 17%"}, {"frequency_cm-1": 233, "symmetry": "Bg", "relative_intensity": null, "raman_active": true, "kinetic_energy": "O 88%", "motion": "turns PO₄ groups"}, {"frequency_cm-1": 238, "symmetry": "Bu (⊥ b)", "relative_intensity": 10, "raman_active": false, "kinetic_energy": "O 65%, Sr 20%, P 15%"}, {"frequency_cm-1": 239, "symmetry": "Bg", "relative_intensity": null, "raman_active": true, "kinetic_energy": "O 88%", "motion": "turns PO₄ groups"}, {"frequency_cm-1": 239, "symmetry": "Ag", "relative_intensity": null, "raman_active": true, "kinetic_energy": "O 58%, Sr 23%, P 18%"}, {"frequency_cm-1": 240, "symmetry": "Au (∥ b)", "relative_intensity": 0, "raman_active": false, "kinetic_energy": "O 93%", "motion": "turns PO₄ groups"}, {"frequency_cm-1": 247, "symmetry": "Bg", "relative_intensity": null, "raman_active": true, "kinetic_energy": "O 92%"}, {"frequency_cm-1": 343, "symmetry": "Ag", "relative_intensity": null, "raman_active": true, "kinetic_energy": "O 93%"}, {"frequency_cm-1": 356, "symmetry": "Bu (⊥ b)", "relative_intensity": 12, "raman_active": false, "kinetic_energy": "O 93%"}, {"frequency_cm-1": 399, "symmetry": "Bg", "relative_intensity": null, "raman_active": true, "kinetic_energy": "O 99%", "motion": "bends PO₄ groups"}, {"frequency_cm-1": 404, "symmetry": "Au (∥ b)", "relative_intensity": 0, "raman_active": false, "kinetic_energy": "O 99%", "motion": "bends PO₄ groups"}, {"frequency_cm-1": 407, "symmetry": "Bg", "relative_intensity": null, "raman_active": true, "kinetic_energy": "O 99%", "motion": "bends PO₄ groups"}, {"frequency_cm-1": 414, "symmetry": "Au (∥ b)", "relative_intensity": 0, "raman_active": false, "kinetic_energy": "O 100%", "motion": "bends PO₄ groups"}, {"frequency_cm-1": 419, "symmetry": "Bg", "relative_intensity": null, "raman_active": true, "kinetic_energy": "O 100%", "motion": "bends PO₄ groups"}, {"frequency_cm-1": 424, "symmetry": "Ag", "relative_intensity": null, "raman_active": true, "kinetic_energy": "O 99%", "motion": "bends PO₄ groups"}, {"frequency_cm-1": 432, "symmetry": "Ag", "relative_intensity": null, "raman_active": true, "kinetic_energy": "O 99%", "motion": "bends PO₄ groups"}, {"frequency_cm-1": 433, "symmetry": "Bu (⊥ b)", "relative_intensity": 2, "raman_active": false, "kinetic_energy": "O 99%", "motion": "bends PO₄ groups"}, {"frequency_cm-1": 436, "symmetry": "Ag", "relative_intensity": null, "raman_active": true, "kinetic_energy": "O 99%", "motion": "bends PO₄ groups"}, {"frequency_cm-1": 446, "symmetry": "Bu (⊥ b)", "relative_intensity": 0, "raman_active": false, "kinetic_energy": "O 99%", "motion": "bends PO₄ groups"}, {"frequency_cm-1": 448, "symmetry": "Au (∥ b)", "relative_intensity": 0, "raman_active": false, "kinetic_energy": "O 100%", "motion": "bends PO₄ groups"}, {"frequency_cm-1": 455, "symmetry": "Bu (⊥ b)", "relative_intensity": 2, "raman_active": false, "kinetic_energy": "O 98%", "motion": "bends PO₄ groups"}, {"frequency_cm-1": 545, "symmetry": "Bu (⊥ b)", "relative_intensity": 12, "raman_active": false, "kinetic_energy": "O 73%, P 27%", "motion": "bends PO₄ groups"}, {"frequency_cm-1": 547, "symmetry": "Ag", "relative_intensity": null, "raman_active": true, "kinetic_energy": "O 73%, P 27%", "motion": "bends PO₄ groups"}, {"frequency_cm-1": 548, "symmetry": "Au (∥ b)", "relative_intensity": 3, "raman_active": false, "kinetic_energy": "O 78%, P 22%", "motion": "bends PO₄ groups"}, {"frequency_cm-1": 550, "symmetry": "Au (∥ b)", "relative_intensity": 11, "raman_active": false, "kinetic_energy": "O 77%, P 23%", "motion": "bends PO₄ groups"}, {"frequency_cm-1": 554, "symmetry": "Au (∥ b)", "relative_intensity": 8, "raman_active": false, "kinetic_energy": "O 76%, P 24%", "motion": "bends PO₄ groups"}, {"frequency_cm-1": 555, "symmetry": "Bu (⊥ b)", "relative_intensity": 12, "raman_active": false, "kinetic_energy": "O 75%, P 24%", "motion": "bends PO₄ groups"}, {"frequency_cm-1": 558, "symmetry": "Ag", "relative_intensity": null, "raman_active": true, "kinetic_energy": "O 74%, P 26%", "motion": "bends PO₄ groups"}, {"frequency_cm-1": 559, "symmetry": "Bu (⊥ b)", "relative_intensity": 4, "raman_active": false, "kinetic_energy": "O 75%, P 25%", "motion": "bends PO₄ groups"}, {"frequency_cm-1": 565, "symmetry": "Ag", "relative_intensity": null, "raman_active": true, "kinetic_energy": "O 76%, P 23%", "motion": "bends PO₄ groups"}, {"frequency_cm-1": 566, "symmetry": "Bg", "relative_intensity": null, "raman_active": true, "kinetic_energy": "O 79%, P 21%", "motion": "bends PO₄ groups"}, {"frequency_cm-1": 570, "symmetry": "Bu (⊥ b)", "relative_intensity": 17, "raman_active": false, "kinetic_energy": "O 76%, P 23%", "motion": "bends PO₄ groups"}, {"frequency_cm-1": 573, "symmetry": "Ag", "relative_intensity": null, "raman_active": true, "kinetic_energy": "O 78%, P 20%", "motion": "bends PO₄ groups"}, {"frequency_cm-1": 573, "symmetry": "Bg", "relative_intensity": null, "raman_active": true, "kinetic_energy": "O 80%, P 20%", "motion": "bends PO₄ groups"}, {"frequency_cm-1": 578, "symmetry": "Bu (⊥ b)", "relative_intensity": 6, "raman_active": false, "kinetic_energy": "O 75%, P 25%", "motion": "bends PO₄ groups"}, {"frequency_cm-1": 582, "symmetry": "Ag", "relative_intensity": null, "raman_active": true, "kinetic_energy": "O 76%, P 24%", "motion": "bends PO₄ groups"}, {"frequency_cm-1": 585, "symmetry": "Bu (⊥ b)", "relative_intensity": 2, "raman_active": false, "kinetic_energy": "O 79%, P 21%", "motion": "bends PO₄ groups"}, {"frequency_cm-1": 585, "symmetry": "Bg", "relative_intensity": null, "raman_active": true, "kinetic_energy": "O 83%, P 16%", "motion": "bends PO₄ groups"}, {"frequency_cm-1": 592, "symmetry": "Ag", "relative_intensity": null, "raman_active": true, "kinetic_energy": "O 78%, P 21%", "motion": "bends PO₄ groups"}, {"frequency_cm-1": 624, "symmetry": "Bu (⊥ b)", "relative_intensity": 33, "raman_active": false, "kinetic_energy": "O 95%", "motion": "stretches Bi–O"}, {"frequency_cm-1": 634, "symmetry": "Ag", "relative_intensity": null, "raman_active": true, "kinetic_energy": "O 92%", "motion": "stretches Bi–O"}, {"frequency_cm-1": 934, "symmetry": "Bu (⊥ b)", "relative_intensity": 3, "raman_active": false, "kinetic_energy": "O 98%", "motion": "stretches P–O symmetrically"}, {"frequency_cm-1": 936, "symmetry": "Bu (⊥ b)", "relative_intensity": 0, "raman_active": false, "kinetic_energy": "O 99%", "motion": "stretches P–O symmetrically"}, {"frequency_cm-1": 937, "symmetry": "Ag", "relative_intensity": null, "raman_active": true, "kinetic_energy": "O 98%", "motion": "stretches P–O symmetrically"}, {"frequency_cm-1": 938, "symmetry": "Ag", "relative_intensity": null, "raman_active": true, "kinetic_energy": "O 99%", "motion": "stretches P–O symmetrically"}, {"frequency_cm-1": 941, "symmetry": "Bu (⊥ b)", "relative_intensity": 0, "raman_active": false, "kinetic_energy": "O 100%", "motion": "stretches P–O symmetrically"}, {"frequency_cm-1": 942, "symmetry": "Ag", "relative_intensity": null, "raman_active": true, "kinetic_energy": "O 100%", "motion": "stretches P–O symmetrically"}, {"frequency_cm-1": 954, "symmetry": "Au (∥ b)", "relative_intensity": 100, "raman_active": false, "kinetic_energy": "O 56%, P 44%", "motion": "stretches P–O antisymmetrically"}, {"frequency_cm-1": 958, "symmetry": "Bg", "relative_intensity": null, "raman_active": true, "kinetic_energy": "O 55%, P 45%", "motion": "stretches P–O antisymmetrically"}, {"frequency_cm-1": 968, "symmetry": "Au (∥ b)", "relative_intensity": 11, "raman_active": false, "kinetic_energy": "O 58%, P 42%", "motion": "stretches P–O antisymmetrically"}, {"frequency_cm-1": 973, "symmetry": "Bg", "relative_intensity": null, "raman_active": true, "kinetic_energy": "O 57%, P 43%", "motion": "stretches P–O antisymmetrically"}, {"frequency_cm-1": 1018, "symmetry": "Ag", "relative_intensity": null, "raman_active": true, "kinetic_energy": "O 57%, P 43%", "motion": "stretches P–O antisymmetrically"}, {"frequency_cm-1": 1018, "symmetry": "Bu (⊥ b)", "relative_intensity": 90, "raman_active": false, "kinetic_energy": "O 57%, P 43%", "motion": "stretches P–O antisymmetrically"}, {"frequency_cm-1": 1020, "symmetry": "Ag", "relative_intensity": null, "raman_active": true, "kinetic_energy": "O 57%, P 43%", "motion": "stretches P–O antisymmetrically"}, {"frequency_cm-1": 1025, "symmetry": "Au (∥ b)", "relative_intensity": 29, "raman_active": false, "kinetic_energy": "O 57%, P 43%", "motion": "stretches P–O antisymmetrically"}, {"frequency_cm-1": 1028, "symmetry": "Bu (⊥ b)", "relative_intensity": 70, "raman_active": false, "kinetic_energy": "O 58%, P 42%", "motion": "stretches P–O antisymmetrically"}, {"frequency_cm-1": 1033, "symmetry": "Bg", "relative_intensity": null, "raman_active": true, "kinetic_energy": "O 56%, P 44%", "motion": "stretches P–O antisymmetrically"}, {"frequency_cm-1": 1033, "symmetry": "Bu (⊥ b)", "relative_intensity": 95, "raman_active": false, "kinetic_energy": "O 56%, P 43%", "motion": "stretches P–O antisymmetrically"}, {"frequency_cm-1": 1033, "symmetry": "Ag", "relative_intensity": null, "raman_active": true, "kinetic_energy": "O 56%, P 43%", "motion": "stretches P–O antisymmetrically"}, {"frequency_cm-1": 1043, "symmetry": "Ag", "relative_intensity": null, "raman_active": true, "kinetic_energy": "O 56%, P 44%", "motion": "stretches P–O antisymmetrically"}, {"frequency_cm-1": 1051, "symmetry": "Ag", "relative_intensity": null, "raman_active": true, "kinetic_energy": "O 57%, P 43%", "motion": "stretches P–O antisymmetrically"}, {"frequency_cm-1": 1062, "symmetry": "Bu (⊥ b)", "relative_intensity": 2, "raman_active": false, "kinetic_energy": "O 56%, P 44%", "motion": "stretches P–O antisymmetrically"}, {"frequency_cm-1": 1075, "symmetry": "Ag", "relative_intensity": null, "raman_active": true, "kinetic_energy": "O 56%, P 44%", "motion": "stretches P–O antisymmetrically"}, {"frequency_cm-1": 1077, "symmetry": "Bu (⊥ b)", "relative_intensity": 14, "raman_active": false, "kinetic_energy": "O 56%, P 44%", "motion": "stretches P–O antisymmetrically"}, {"frequency_cm-1": 1121, "symmetry": "Bu (⊥ b)", "relative_intensity": 3, "raman_active": false, "kinetic_energy": "O 56%, P 44%", "motion": "stretches P–O antisymmetrically"}]}, "structure": {"cell": {"a": 9.63, "b": 7.27, "c": 9.804, "beta": 119.72}, "sites": [["Sr", "2e", 0.0106, 0.25, 0.2354], ["Sr", "2e", 0.2283, 0.25, 0.9818], ["Sr", "4f", 0.3374, 0.0016, 0.6739], ["Bi", "2e", 0.7638, 0.25, 0.7605], ["P", "2e", 0.3882, 0.25, 0.362], ["P", "2e", 0.63, 0.25, 0.0365], ["P", "2e", 0.965, 0.25, 0.5946], ["O", "2e", 0.1476, 0.25, 0.6726], ["O", "2e", 0.3312, 0.25, 0.4833], ["O", "2e", 0.5228, 0.25, 0.8561], ["O", "2e", 0.5274, 0.25, 0.1177], ["O", "2e", 0.5718, 0.25, 0.4419], ["O", "2e", 0.8846, 0.25, 0.4149], ["O", "2e", 0.9692, 0.25, 0.9688], ["O", "4f", 0.0949, 0.5806, 0.3518], ["O", "4f", 0.2631, 0.577, 0.9072], ["O", "4f", 0.3218, 0.0801, 0.2523]], "relaxed_in": "r²SCAN", "starting_structure": "a calculated one from the Materials Project"}, "ground_state": {"method": "r²SCAN", "program": "dft", "energy_above_hull_meV_per_atom": 7, "magnetic_order": "none"}, "notes_on_the_results": {"notes": ["The second strongest line, at 1033 cm⁻¹, is 95% as strong as the strongest, so a small error could make them change places.", "The Born charges, as means over directions and each element's atoms, are 2.55 for Sr, 3.82 for Bi, 3.39 for P and −1.86 for O. A line's dipole needn't follow from the mean Born charges, since their principal values run from 2.41 to 3.91 for P and from −3.39 to −0.90 for O.", "The lowest vibration at Γ, at 20i cm⁻¹, is too near zero to tell whether the crystal would distort.", "The remaining notes are on the crystal's structure and ground state.", "The ground state's band edges weren't searched for again with spin–orbit coupling, so its gap with that may be too wide.", "Without spin–orbit coupling, a wide gap in r²SCAN of an oxide of Bi is typically within about 10% of the measured edge of absorption."]}, "run_times": {"this_property": ["r²SCAN DFPT Γ-point phonons, permittivity and Born charges with their ground state (42 atoms, 16 k-points, further k-points of its own for the field's response): 3.6 min on 16 vCPUs (Intel Xeon)."]}}